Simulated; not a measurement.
{"formula": "La3CrTi3O12", "space_group": "P1", "property": "band gap", "method": {"name": "HSE06, without phonons or spin–orbit coupling", "program": "dft", "known_error": "In our tests on 44 magnetic insulators of 3d metals, HSE06 missed the measured gap, mostly an edge of absorption, by 0.7 eV on average, and was usually too wide."}, "notes": ["Whether the gap is direct is judged in the zone of the magnetic cell, which is twice as large as the crystal's primitive cell and folds its bands.", "Excitations within a partly filled d shell can absorb light far below this gap.", "The remaining notes are on the crystal's structure and ground state.", "r²SCAN+U can choose the wrong magnetic order, or give one to a crystal that really has none."], "values": {"band_gap_eV": 3.21, "gap_type": "indirect", "least_direct_gap_eV": 3.32, "sizes_of_the_largest_moments_within_atomic_spheres_μB": {"Cr": 2.39}}, "structure": {"cell": {"a": 5.502, "b": 5.474, "c": 7.769, "alpha": 90, "beta": 89.83, "gamma": 89.94}, "sites": [["La", "1a", 0, 0, 0], ["La", "1a", 0.0052, 0.9976, 0.5116], ["La", "1a", 0.4977, 0.4998, 0.9899], ["Cr", "1a", 0.9957, 0.4991, 0.7484], ["Ti", "1a", 0.4949, 0.9996, 0.7419], ["Ti", "1a", 0.4971, 0.9995, 0.2584], ["Ti", "1a", 0.9939, 0.4992, 0.2667], ["O", "1a", 0.0569, 0.4964, 0.0001], ["O", "1a", 0.2234, 0.2322, 0.2702], ["O", "1a", 0.2366, 0.2357, 0.7311], ["O", "1a", 0.2265, 0.7627, 0.2674], ["O", "1a", 0.2374, 0.7619, 0.7335], ["O", "1a", 0.4422, 1.0016, 0.0007], ["O", "1a", 0.5563, 0.9977, 0.4979], ["O", "1a", 0.739, 0.2475, 0.2095], ["O", "1a", 0.7485, 0.2419, 0.7867], ["O", "1a", 0.7409, 0.7526, 0.2082], ["O", "1a", 0.7489, 0.7568, 0.7884], ["O", "1a", 0.9465, 0.5023, 0.4976]], "relaxed_in": "r²SCAN+U (U = 1 eV on Cr and 1.4 eV on Ti)", "starting_structure": "a calculated one from the Materials Project"}, "ground_state": {"method": "r²SCAN+U", "program": "dft", "energy_above_hull_meV_per_atom": 38, "band_gap_eV": 2.1, "magnetic_order": "antiferromagnetic"}, "notes_on_the_results": {"notes": ["The remaining notes are on the crystal's structure and ground state.", "The crystal's structure is within 0.1 Å of space group Pm."]}, "run_times": {"this_property": ["HSE06 single point with band energies (38 atoms, 3×3×3 k-mesh, bands at 7 k-points, spin-polarised): 2.6 min on 32 vCPUs (AMD EPYC)."]}}